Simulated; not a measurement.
{"formula": "C9H7AgN2", "space_group": "P2_1", "property": "point defect", "of": {"defect": "S on N's site", "site": ["N", "2a", 0.0244, 0.5118, 0.2871]}, "method": {"name": "HSE06 supercell at one k-point, with the atoms held where r²SCAN+rVV10 left them after a search in PBEsol, and corrected for its size", "program": "VASP 6.6.1, with our DFT code for the band gap and the permittivities, and pydefect 0.10.1 for the correction"}, "notes": ["Charges from +1 to −1 were calculated, in a supercell of 152 atoms whose images lie 11.8 Å apart. There, at one mean-value k-point, away from Γ, VASP relaxed 13 defect structures with PBEsol, and then, with r²SCAN+rVV10, the best at each charge that the defect held. A relaxation stops, often at its first step in the second functional, once it is predicted to gain under 4 meV more in the first or 8 meV in the second, and that gain is counted. One that runs out of steps may have up to 50 meV left. The size correction (after Kumagai and Oba) uses a static permittivity of 3.1 to 3.8 by axis. Of three sites it is on the one that is lowest at a charge of +1, by 0.08 and 0.16 eV in PBEsol. Its other charges were started only there, and on another site its levels may differ. Of the four sites that N has, only three were calculated.", "Only the nearest neighbours are listed, so longer bonds may be left out.", "The remaining notes are on the crystal's structure and ground state.", "The gap in r²SCAN+rVV10 is typically 20 to 30% too narrow, by our tests."], "caution": "Some of these results are doubtful; see the notes after them.", "values": {"host_band_gap_eV": 3.77, "stable_charges": [1, 0, -1], "transition_levels": [{"charges": "+1/0", "above_valence_band_eV": 2.02, "below_conduction_band_eV": 1.76}, {"charges": "0/-1", "above_valence_band_eV": 3.63, "below_conduction_band_eV": 0.14}]}, "structure": {"cell": {"a": 9.782, "b": 6.649, "c": 12.36, "beta": 102.23}, "sites": [["Ag", "2a", 0.0096, -0.0092, 0.3781], ["Ag", "2a", 0.0511, 0.0185, 0.8836], ["C", "2a", 0.013, 0.0152, 0.1258], ["C", "2a", 0.0429, 0.0083, 0.6285], ["C", "2a", 0.1378, 0.543, 0.9105], ["C", "2a", 0.1615, 0.4717, 0.3329], ["C", "2a", 0.1748, 0.4457, 0.445], ["C", "2a", 0.1925, 0.0442, 0.6396], ["C", "2a", 0.2141, 0.6477, 0.8444], ["C", "2a", 0.2097, 0.4721, 0.0135], ["C", "2a", 0.2205, 0.9902, 0.2301], ["C", "2a", 0.2327, 0.9841, 0.1214], ["C", "2a", 0.2621, 0.1852, 0.7159], ["C", "2a", 0.2685, 0.942, 0.5725], ["C", "2a", 0.3563, 0.6834, 0.8811], ["C", "2a", 0.3511, 0.5107, 0.0507], ["C", "2a", 0.4024, 0.2287, 0.7219], ["C", "2a", 0.409, 0.9852, 0.5789], ["C", "2a", 0.4255, 0.6172, 0.9852], ["C", "2a", 0.476, 0.1305, 0.6526], ["N", "2a", 0.0244, 0.5118, 0.2871], ["N", "2a", 0.0454, 0.4695, 0.4689], ["N", "2a", 0.082, 0.01, 0.2323], ["N", "2a", 0.1019, 0.0004, 0.056], ["H", "2a", 0.1612, 0.7026, 0.7637], ["H", "2a", 0.155, 0.3825, 0.0642], ["H", "2a", 0.2049, 0.2647, 0.7689], ["H", "2a", 0.2177, 0.8254, 0.5166], ["H", "2a", 0.2384, 0.4582, 0.2825], ["H", "2a", 0.2657, 0.4117, 0.5086], ["H", "2a", 0.3, 0.9835, 0.3053], ["H", "2a", 0.3243, 0.9696, 0.0865], ["H", "2a", 0.4117, 0.7657, 0.8279], ["H", "2a", 0.4036, 0.4568, 0.1315], ["H", "2a", 0.4538, 0.3408, 0.7803], ["H", "2a", 0.4148, 0.6656, 0.343], ["H", "2a", 0.4667, 0.904, 0.5267], ["H", "2a", 0.4642, 0.1489, -0.0152]], "relaxed_in": "r²SCAN+rVV10", "starting_structure": "a measured one from the Crystallography Open Database"}, "ground_state": {"method": "r²SCAN+rVV10", "program": "our DFT code", "energy_above_hull_meV_per_atom": 214, "magnetic_order": "none"}, "notes_on_the_results": {"notes": ["VASP then ran HSE06 on three of the defect's structures and on the perfect cell, with the atoms held. Those are the states that were stable in r²SCAN or might become so, and the hybrid hasn't tested any other charge. The valence-band top is the perfect cell's highest level, moved by r²SCAN's step from its k-point to the true top, and the gap of 3.8 eV is HSE06's by our DFT code.", "As the Fermi level rises through the gap, the defect's charge goes from +1 to 0, then −1. (+1/0) lies 2.02 eV above the valence-band top and 1.76 eV below the conduction-band bottom. (0/−1) lies 3.63 eV above the valence-band top and 0.14 eV below the conduction-band bottom.", "Counting from the valence-band top, the study from r²SCAN+rVV10's energies, in the same gap, has (+1/0) at 1.88 eV; (0/−1) at 3.43 eV.", "At a charge of +1, it has 2 C at 1.71 Å, where N had 2 C at 1.36 Å, and lies 0.5 Å off the site, and one Ag atom has moved 0.9 Å away from the defect's site. At a charge of 0, with one unpaired electron and 54% of the atoms' spin on three C and one N, it has 2 C at 1.74 Å, where N had 2 C at 1.36 Å, and lies 0.6 Å off the site. At a charge of −1, it has 2 C at 1.75 to 1.78 Å, where N had 2 C at 1.36 Å, and lies 0.7 Å off the site.", "At a charge of −1, HSE06 leaves a force of 0.9 eV/Å, net of any in the perfect cell, on an atom, so that state might gain up to some tenths of an eV by relaxing.", "HSE06 often makes so wide a gap too narrow, by a few tenths of an eV or, in the widest, by over 2 eV, so levels may lie further from one edge or both than is given, and one just inside the true gap may be missed.", "The remaining notes are on the crystal's structure and ground state.", "Its volume ends 9% smaller than in the measured structure from which it began. The calculation leaves out thermal and zero-point expansion."], "on_the_method": {"known_error": "Twenty donors' levels were 0.13 eV from measured ones on average, but the eight deeper than 0.1 eV were 0.3 off and the worst 1.2."}}, "run_times": {"this_property": ["Our DFT code, r²SCAN single point, 2 runs (76 atoms): 14 s (18 k-points) and 25 s (48 k-points) on 16 vCPUs (AMD EPYC).", "Our DFT code, r²SCAN single point with band energies, 4 runs (76 atoms): from 16 s (30 k-points, bands at 4 k-points) to 39 s (18 k-points, bands at 38 k-points) on 16 vCPUs (AMD EPYC), summing to 1.9 min.", "Our DFT code, HSE06 single point with band energies (76 atoms, 8 k-points, bands at 2 k-points): 4.2 min on 32 vCPUs (AMD EPYC).", "Our DFT code, r²SCAN DFPT Γ-point phonons, permittivity and Born charges with their ground state (76 atoms, 18 k-points, further k-points of its own for the field's response): 7.0 min on 16 vCPUs (AMD EPYC).", "pydefect, finite-size charge corrections, 14 runs: 2 to 4 s each on 4 vCPUs (AMD EPYC), summing to 42 s.", "Its runs, timed or not, include those on the perfect crystal, and the semilocal search for the defect's structures."]}}